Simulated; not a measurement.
{"formula": "GaNb4S8", "space_group": "F-43m", "property": "relaxed structure and ground state", "method": {"name": "BLYP", "program": "dft", "in_general": "The crystal is relaxed with density functional theory in a plane-wave PAW code, using BLYP, a GGA functional, with spin. DFT starts from a learned potential's guess (PET-MAD or PET-OMat) where that lies near the starting structure, and from the starting structure too where the guess goes far. A few collinear magnetic orders are tried wherever a moment survives, and the relaxation keeps the starting symmetry unless such an order lowers it. All this is at 0 K, for perfectly ordered crystals, without zero-point energy, spin–orbit coupling, a Hubbard U or long-range dispersion forces."}, "structure": {"cell": {"a": 10.278}, "sites": [["Ga", "4a", 0, 0, 0], ["Nb", "16e", 0.395, 0.395, 0.395], ["S", "16e", 0.1333, 0.1333, 0.1333], ["S", "16e", 0.6298, 0.6298, 0.6298]], "relaxed_in": "BLYP", "starting_structure": "a measured one from the Crystallography Open Database", "before_relaxation": {"space_group": "F-43m", "cell": {"a": 9.985}, "sites": [["Ga", "4a", 0, 0, 0], ["Nb", "16e", 0.3946, 0.3946, 0.3946], ["S", "16e", 0.1329, 0.1329, 0.1329], ["S", "16e", 0.6328, 0.6328, 0.6328]]}}, "values": {"volume_Å3_per_atom": 20.88, "density_g_per_cm3": 4.27, "formation_energy_eV_per_atom": -1.036, "band_gap_eV": 0.0, "magnetic_order": "none"}, "measured": ["Measured at 293 K: a = 9.985 Å (Pocha et al., Journal of the American Chemical Society, 2005; COD 4100183). The relaxed volume is 9.1% larger. In the measured cell, the relaxed fractional coordinates put every atom within 0.06 Å of its measured place."], "notes_on_the_results": {"notes": ["Relaxed GaNb₄S₈: space group F-43m, 13 atoms in the primitive cell, 20.88 Å³ per atom, 4.27 g/cm³", "Neighbours: Ga has 4 S at 2.37 Å [GaS₄ tetrahedron]. Nb has 6 S (3 at 2.44 and 3 at 2.72 Å) and 3 Nb at 3.05 Å [NbS₆ octahedron, uneven bonds, angles 77 to 101°]. S1 has 1 Ga at 2.37 Å and 3 Nb at 2.72 Å. S2 has 3 Nb at 2.44 Å.", "Formation energy: −1.036 eV per atom, from α-Ga (space group Cmce), bcc Nb (space group Im-3m) and orthorhombic S₈ (space group Fddd).", "Magnetism: no moments. No lower state came from starting with parallel or opposed spins.", "Band gap (BLYP): none, so it is a metal. The density of states at the Fermi level, averaged over about 0.1 eV, is 0.64 per eV per atom."]}, "run_times": {"this_calculation": ["BLYP single point, 10 runs: from 7 s (13 atoms, 128 k-points, light settings) to 30 s (26 atoms, 64 k-points, spin-polarised, light settings) on 4 vCPUs (Intel Xeon), summing to 3.3 min.", "BLYP single point (26 atoms, 64 k-points, spin-polarised, light settings): 12 s on 16 vCPUs (AMD EPYC).", "BLYP relaxation (13 atoms, 6×6×6 k-mesh, 7 steps): 23 s on 4 vCPUs (Intel Xeon).", "BLYP single point with band energies (13 atoms, 6×6×6 k-mesh, bands at 47 k-points): 23 s on 4 vCPUs (Intel Xeon).", "Together these used 20 vCPU-minutes."]}}